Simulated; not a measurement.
{"property": "capture of carriers at a defect's level", "host": "wurtzite AlN", "formula": "AlN", "space_group": "P6_3mc", "defect": "Hf on a site of Al next to Ti on a site of Al", "symbol": "Hf_Al–Ti_Al", "level": "(+1/0)", "method": "Every value is calculated by DFT, and not measured, in our plane-wave PAW DFT code. Each is under its method's name: the screened hybrid HSE06; DD-r²SCAN, which is r²SCAN with a share of 1/ε∞ = 0.236 of unscreened exact exchange; the middle-range hybrid HISS; or plain r²SCAN, whose gap is too narrow. The cell has 160 sites, on r²SCAN's lattice, with one mean-value k-point and smooth cutoffs centred on 480 eV (HSE06 and HISS) and 510 eV (DD-r²SCAN and r²SCAN). Each charge's start came from a search of many sites, shapes and spins in r²SCAN and HSE06, on an earlier build. HSE06 relaxed those starts. To find two states that a downhill path joins, one charge's structure is then given the other charge and relaxed. Each method relaxed both states at those spins, and followed each along the line through the minima, with closed shells kept unpolarised. Lower electronic states were searched for at both minima's structures, and not at the other points. The points take a looser SCF tolerance than the default, which moved a test's energy by under 0.2 meV. Where the carrier leaves its orbital on the defect, the difference of the two curves is extended as a straight line. Levels have Kumagai and Oba's correction (Phys. Rev. B 89, 195205), and count from that method's own band edges. The ions beyond the cell are added, as a second vibration that a point charge displaces, to the relaxation energies, Huang–Rhys factors, light, barriers and cross-sections. Cross-sections follow Alkauskas, Yan and Van de Walle (Phys. Rev. B 90, 075202), on each method's anharmonic curves. All take HSE06's electron–phonon coupling with the bands within 26 meV of the edge, uncorrected for the cell's charge, and a point charge's Sommerfeld factor at HSE06's harmonic mean mass. That analysis is by our own code. There is no spin–orbit coupling, dispersion term, vibrational entropy or narrowing of the gap by vibrations.", "lab_check": {"result": "This kind missed most of the marks that were set before it was compared with measurements. Only its levels passed. The figures are HSE06's, mostly for Si, Ge and GaN, and no gate oxide or silicon nitride was checked.", "levels": "Passed in HSE06 and DD-r²SCAN, and missed in the other two. 55 of 57 were found, and missed by 0.13 eV on average (10% of the gap), and by up to 0.67. DD-r²SCAN's missed by 0.13, HISS's by 0.18 and r²SCAN's by 0.28. Differences within a host missed by 0.14 eV, which is 90% of their mean size, though those over 0.2 eV had the right sign in 93% of pairs. The only three in oxides (Ga₂O₃ and ZnO) were all about 0.4 eV too shallow (34 to 71% of their depth). HSE06's gaps of GaN and AlN are 8% too narrow, and the other hybrids' 5 to 16% too wide. Oxides' gaps may be further off.", "relaxation_energies": "Missed. 20 were too large by 0.17 eV on average (53% of the measured mean), as an offset and not a factor, and the other hybrids' were larger still. In GaN about 0.07 eV of that comes from how the measured ones are defined. Changes within a host were good to 28%, and those over 0.1 eV had the right sign in 96% of pairs. Ten phonon energies were 37% too low, largely as they leave out the ions beyond the cell.", "light": "Missed. All 16 energies were too low, by 0.45 eV on average (17%; DD-r²SCAN's missed by 12% and HISS's by 11%) and by up to 1.3 in ZnO, though changes over 0.2 eV within a host all had the right sign. Ten widths in GaN were within 11% on average, but their order was unreliable.", "cross_sections": "Missed badly. 30 of 44 got a value. The 16 that release under three times their relaxation energy were off by a median factor of 10, and by up to 10⁵. The other 14 were off by a median factor of about 6,000, and by up to 10¹⁰ or more, nearly all too low, as were all 7 at attractive centres.", "barriers": "Missed. The cross-sections' own had a value for only 11, which missed by 0.02 eV on average, or as much as their size. Of the 16 classical barriers on the curves, 8 were under 0.1 eV, and the rest were 0.12 to 2.3 eV. So a high barrier or a small cross-section here doesn't show that the real capture is slow."}, "known_error": "A random sample, of 69 levels of 25 defects, was repeated in HSE06 in a cell about twice as large, at one k-point. In gaps over 2 eV the levels moved by 0.3% of the gap on average, the relaxation energies by 1.5% of their mean and the barriers by 5% of theirs. In narrower gaps those were 1.3%, 7% and 27%, the last mostly in a few cases. Cross-sections typically moved under twofold, but at worst by over 10⁵ (in Ge). By the later, fuller set of those repeats, about one in nine distances between the minima, and one in seven Huang–Rhys factors, moved by 10% or more. Searching 26 crossings in all coordinates changed their barriers by about 20% of their mean, and lowered 5 by over 0.1 eV. In a small cell, VASP's HSE06 repeated 172 sums of the two relaxation energies to 0.3% of their mean in the wider gaps, and to 0.5% in the narrower. In one more it ended in another electronic state, and was 55% higher. A barrier that rests on an extended curve is rough. Searching 61 defects again, with three times the random moves, found a lower state at 7 of their 183 stable charges (4%).", "definitions": "Q is the mass-weighted distance along the straight line from the higher charge's minimum (x = 0) to the lower's (x = 1). A charge's relaxation energy is its energy at the other's structure above its own minimum. Its phonon energy is from the cell's curvature along Q about that minimum, and its Huang–Rhys factor counts the phonons in its relaxation. A barrier on the curves is the least classical energy at which the two states meet, with the carrier at its band's edge. Tunnelling or a crossing off the line can make a real activation energy far lower, and a repulsive centre's field adds to it. Marcus's is (released − λ)²/4λ, for the mean relaxation energy λ, where the two are within twofold. A capture is inverted if it releases more than the final charge's relaxation energy. Light's energies are vertical ones, between the level and that band's edge. They're given where they lie in the gap and both charges keep the carrier on the defect, and don't show that it glows. A width is at half height, for a Gaussian. It takes one vibration along the line for all those in the cell, and so is narrower than they would give wherever soft and stiff ones both take part. A cross-section is for direct capture by many phonons alone, into one final structure, and is the coefficient over √(3kT/m), with the density-of-states mass. It leaves out capture through excited or hydrogen-like states, other vibrations, Auger capture and light, so a real one can be far larger. The carrier is taken to be in its band, though many oxides trap holes by themselves. A host's atom between the sites, with an empty site beside it, has sometimes just swung aside by about 1 Å, with its bonds whole. A small v is a vacancy.", "notes_with_values_in_HSE06_unless_they_name_another_method": ["Some of these results are doubtful; see the notes after them."], "band_gap_eV": {"HSE06": 5.59, "DD-r²SCAN": 6.65, "HISS": 6.62, "r²SCAN": 4.91}, "level_above_valence_band_eV": {"HSE06": 4.22, "DD-r²SCAN": 4.69, "HISS": 4.66, "r²SCAN": 3.59}, "distance_between_the_minima_u½Å": {"HSE06": 1.98, "DD-r²SCAN": 1.48, "HISS": 1.32, "r²SCAN": 2.38}, "longest_move_of_an_atom_Å": {"HSE06": 0.13, "DD-r²SCAN": 0.12, "HISS": 0.12, "r²SCAN": 0.15}, "part_of_each_relaxation_energy_from_ions_beyond_the_cell_eV": 0.2, "states": [{"charge": 1, "net_spin_μB": 1, "structure_in_HSE06": "One Hf lies on a 4-fold site of Al, with 5 N at 2.01 to 2.90 Å. One Ti lies on a 4-fold site of Al, with 4 N at 1.94 to 2.08 Å. Those two atoms are 3.15 Å apart.", "relaxation_energy_eV": {"HSE06": 0.81, "DD-r²SCAN": 0.83, "HISS": 0.86, "r²SCAN": 0.8}, "phonon_energy_meV": {"HSE06": 36, "DD-r²SCAN": 51, "HISS": 58, "r²SCAN": 29}, "Huang_Rhys_factor": {"HSE06": 18.0, "DD-r²SCAN": 14.0, "HISS": 13.0, "r²SCAN": 22.0}}, {"charge": 0, "net_spin_μB": 2, "structure_in_HSE06": "One Hf lies on a 4-fold site of Al, with 5 N at 2.00 to 2.82 Å. One Ti lies on a 4-fold site of Al, with 4 N at 2.03 to 2.19 Å. Those two atoms are 2.96 Å apart.", "relaxation_energy_eV": {"HSE06": 0.73, "DD-r²SCAN": 0.78, "HISS": 0.82, "r²SCAN": 0.72}, "phonon_energy_meV": {"HSE06": 34, "DD-r²SCAN": 47, "HISS": 54, "r²SCAN": 30}, "Huang_Rhys_factor": {"HSE06": 17.0, "DD-r²SCAN": 14.0, "HISS": 13.0, "r²SCAN": 19.0}}], "electron_capture": {"reaction": "Hf_Al–Ti_Al(+1) + e⁻ → Hf_Al–Ti_Al(0)", "centre": "attractive", "energy_released_eV": {"HSE06": 1.38, "DD-r²SCAN": 1.95, "HISS": 1.96, "r²SCAN": 1.31}, "barrier_rests_on_an_extended_curve_in": "DD-r²SCAN and HISS", "Marcus's_barrier_eV": {"HSE06": 0.12, "DD-r²SCAN": 0.41, "HISS": 0.37, "r²SCAN": 0.1}, "emitted_light_eV": {"HSE06": 0.65, "DD-r²SCAN": 1.17, "HISS": 1.14, "r²SCAN": 0.6}, "its_width_at_0_K_eV": {"HSE06": 0.46, "DD-r²SCAN": 0.52, "HISS": 0.55, "r²SCAN": 0.43}, "absorbed_light_that_frees_the_carrier_eV": {"HSE06": 2.18, "DD-r²SCAN": 2.79, "HISS": 2.81, "r²SCAN": 2.11}, "doubts_on_the_cross_section": "With the coupling at Hf_Al–Ti_Al(+1) instead, HSE06 gives 2.4e-18 cm². An attractive centre often captures much faster through its hydrogen-like states.", "direct_multiphonon_cross_section_at_300_K_cm²": {"HSE06": 1e-16, "DD-r²SCAN": 3.3e-19, "HISS": 8e-19, "r²SCAN": 1.8e-16}, "its_range_among_the_hybrids_in_decades": 2.5, "in_HSE06": {"coupling_eV_per_u½Å": 0.0071, "coupling_taken_at": "Hf_Al–Ti_Al(0)", "Sommerfeld_factor_at_300_K": 11.0, "coefficient_at_300_K_cm³_per_s": 2.2e-09, "cross_section_cm²": {"150 K": 1.3e-16, "450 K": 1.1e-16}, "its_activation_energy_near_300_K_eV": 0.0}}, "hole_capture": {"reaction": "Hf_Al–Ti_Al(0) + h⁺ → Hf_Al–Ti_Al(+1)", "centre": "neutral", "energy_released_eV": {"HSE06": 4.22, "DD-r²SCAN": 4.69, "HISS": 4.66, "r²SCAN": 3.59}, "barrier_rests_on_an_extended_curve_in": "HISS", "barrier_on_the_curves_eV": {"HSE06": "over 2.5", "DD-r²SCAN": "over 2.5", "HISS": "over 2.5", "r²SCAN": "over 2.5"}, "Marcus's_barrier_eV": {"HSE06": "over 2.5", "DD-r²SCAN": "over 2.5", "HISS": "over 2.5", "r²SCAN": "over 2.5"}, "emitted_light_eV": {"HSE06": 3.41, "DD-r²SCAN": 3.86, "HISS": 3.8, "r²SCAN": 2.8}, "its_width_at_0_K_eV": {"HSE06": 0.5, "DD-r²SCAN": 0.54, "HISS": 0.57, "r²SCAN": 0.48}, "absorbed_light_that_frees_the_carrier_eV": {"HSE06": 4.95, "DD-r²SCAN": 5.47, "HISS": 5.48, "r²SCAN": 4.31}, "doubts_on_the_cross_section": "In HSE06 the capture releases over three times its relaxation energy, where one vibration gives far too little, and other routes usually take over. The coupling along the line is very weak, as it is where symmetry forbids it, so other vibrations, or a band just past the edge, may carry the capture.", "direct_multiphonon_cross_section_at_300_K_cm²": {"HSE06": "under 1e-24", "DD-r²SCAN": "under 1e-24", "HISS": "under 1e-24", "r²SCAN": "under 1e-24"}, "in_HSE06": {"coupling_eV_per_u½Å": 0.0007, "coupling_taken_at": "Hf_Al–Ti_Al(+1)", "Sommerfeld_factor_at_300_K": 1.0}}, "agreement_between_methods": {"the_level_lies": {"in the gap's upper half": "HSE06, DD-r²SCAN, HISS and r²SCAN"}, "the_lower_barrier_on_the_curves_is": {"the electron's": "HSE06, DD-r²SCAN, HISS and r²SCAN"}, "the_electron's_capture_is": {"inverted": "HSE06, DD-r²SCAN, HISS and r²SCAN"}, "the_hole's_capture_is": {"inverted": "HSE06, DD-r²SCAN, HISS and r²SCAN"}, "range_of_λ_among_the_hybrids_as_percent_of_its_mean": 8}, "atoms_in_HSE06": {"orbital_that_takes_the_carrier": "By Löwdin's projections at x = 0.5 and one k-point, which can make like atoms differ, it has 76% on Ti1 (mostly d), and 1% on the half of the atoms that is furthest from the defect.", "bonds_and_near_distances_that_change_most_Å_from_+1_to_0": ["Hf1–Ti1 3.15 → 2.96", "N3–Ti1 2.077 → 2.190", "N2–Ti1 1.945 → 2.034", "N1–Ti1 1.943 → 2.029", "N6–Hf1 2.905 → 2.819", "N7–Hf1 2.061 → 2.130", "Al1–N3 1.878 → 1.830"], "columns": "atom | place at x = 0, in Å from the defect's middle | move to x = 1, in Å | moments at x = 0 and 1, in μB | Bader charges likewise", "nearest_atoms": ["Hf1 | 0.81 0.47 1.27 | -0.03 -0.01 -0.11 | 0.04 0.19 | 2.38 2.29", "Ti1 | -0.81 -0.47 -1.27 | 0.10 0.06 0.01 | 0.78 1.29 | 1.85 1.56", "N1 | -2.40 0.56 -1.71 | -0.03 0.01 0.01 | 0.00 0.03 | -2.29 -2.36", "N2 | -0.72 -2.36 -1.71 | -0.01 -0.03 0.01 | 0.00 0.03 | -2.29 -2.37", "N3 | -0.89 -0.52 0.81 | -0.04 -0.03 0.12 | 0.03 0.07 | -2.13 -2.19", "N4 | 2.50 -0.51 0.76 | 0.02 -0.02 0.01 | 0.00 0.01 | -2.28 -2.31", "N5 | 0.81 2.43 0.76 | 0.00 0.03 0.01 | 0.00 0.01 | -2.28 -2.31", "N6 | 0.93 0.54 -1.63 | 0.09 0.05 -0.01 | 0.04 0.04 | -2.34 -2.38", "N7 | 0.82 0.47 3.33 | 0.00 0.00 -0.04 | 0.00 0.01 | -2.29 -2.32", "Al1 | -0.78 -2.29 1.41 | -0.01 -0.01 0.02 | 0.01 0.02 | 2.48 2.48"]}, "curves_in_HSE06": {"columns": "x | Q in u½Å | the cell's energy in eV above its own minimum, of Hf_Al–Ti_Al(+1) | of Hf_Al–Ti_Al(0). Brackets mark a point that the curve leaves out, as one charge's electrons are changing their state there or before it, and a dash one that wasn't obtained.", "points": ["-2.02 | -4.00 | 2.601 | –", "-1.49 | -2.94 | 1.401 | –", "-0.98 | -1.94 | 0.602 | (1.896)", "-0.48 | -0.94 | 0.142 | 1.122", "0.00 | 0.00 | 0.000 | 0.532", "0.25 | 0.49 | 0.039 | 0.303", "0.50 | 0.99 | 0.154 | 0.136", "0.75 | 1.48 | 0.343 | 0.034", "1.00 | 1.98 | 0.607 | 0.000", "1.51 | 2.98 | 1.359 | 0.143", "2.03 | 4.03 | 2.450 | 0.602", "2.57 | 5.09 | 3.872 | 1.402", "3.14 | 6.21 | 5.688 | 2.603"]}, "host_crystal": {"primitive_cell_Å": ["3.1071 0.0000 0.0000", "-1.5536 2.6908 0.0000", "0.0000 0.0000 4.9789"], "supercell_matrix": [[-4, 0, 0], [1, -2, 2], [2, 5, 0]], "nearest_image_Å": 12.4, "means_over_directions_in_r²SCAN": {"optical_permittivity": 4.24, "static_permittivity": 8.23, "mean_longitudinal_optical_phonon_meV": 113}, "masses_of_one_band_and_valley_in_HSE06": {"electron": {"density_of_states": 0.3, "harmonic_mean": 0.3}, "hole": {"density_of_states": 1.6, "harmonic_mean": 0.64}}}, "notes_on_the_results": {"notes_with_values_in_HSE06_unless_they_name_another_method": ["This Hf_Al–Ti_Al(0) lies 0.07 eV above the lowest that was found at that charge, and so is metastable. The level between the two charges' lowest states is at 4.14 eV from the valence band's edge."]}, "run_times": ["HSE06 relaxation and search for lower electronic states in our DFT code, 4 runs (160 atoms): 29 to 42 s each on one H100.", "HSE06 in our DFT code: both charges' relaxations, the points of both curves, and the searches for lower electronic states (160 atoms): 190 s on one H100.", "HSE06 relaxation of the perfect supercell, and band edges in the primitive cell, in our DFT code (160 atoms): 16 s on one H200.", "HSE06 electron–phonon couplings with the band edges in our DFT code (160 atoms): 137 s on one H100.", "DD-r²SCAN in our DFT code: both charges' relaxations, the points of both curves, and the searches for lower electronic states (160 atoms): 264 s on one H100.", "DD-r²SCAN relaxation of the perfect supercell, and band edges in the primitive cell, in our DFT code (160 atoms): 17 s on one H200.", "HISS in our DFT code: both charges' relaxations, the points of both curves, and the searches for lower electronic states (160 atoms): 307 s on one H100.", "HISS relaxation of the perfect supercell, and band edges in the primitive cell, in our DFT code (160 atoms): 34 s on one H200.", "r²SCAN in our DFT code: both charges' relaxations, the points of both curves, and the searches for lower electronic states (160 atoms): 951 s on 32 vCPUs (AMD EPYC 9755).", "r²SCAN relaxation of the perfect supercell, and band edges in the primitive cell, in our DFT code (160 atoms): 12 s on one H200."]}